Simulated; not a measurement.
{"subject": "A step of wet etching: the Zr–O bond of Zr(OH)₃–OSi(OH)₃, attacked in water by HCl, with 3 further water molecules", "context": "The cluster is a free molecule that stands for one site of a silicate of Zr, with no lattice to hold it. A metal starts with at most four neighbours here, fewer than it has in many solids, and so may react far more easily than its film. Its levels include its uptake of water, which is taken to be fast, so they aren't like for like with a nonmetal's. It can take up only the case's own few waters, which it shares with any second metal, so it may still have too few. The etchant is met in hydrochloric acid and the SC-2 clean. Clusters and etchants are crossed systematically, so this needn't be a workable etch, and one step's rate isn't a film's etch rate.", "cluster_smiles": "O[Si](O)(O)[O:2][Zr:1]([OH])([OH])[OH]", "etchant_smiles": "[ClH:3]", "numbered_atoms": "1 is the centre, 2 leaves it, and 3 or an atom like it attacks. Protons on N, O, S and halogens are free to move, so the names are of the starting forms.", "total_charge": 0, "method": {"search": "A learned potential (OrbMol-v2), with a correction for the solvent that we fitted to DFT, searched at random for the complexes, intermediates and saddles, with protons passing directly or by way of the other molecules. It kept only paths on which the named etchant breaks the named bond, though a water may bind the centre too, and which leave the cluster's other bonds whole. So an attack by another of the molecules, on another bond or on a capping group may be faster. It also left out structures with a further bridge to a metal, which can be much lower. Most of that search ran on a quicker network that we taught to copy the potential, which then refined the lowest. A second search tried more of the waters on each metal, and other ways of sharing them and their protons, at the minima and saddles of the likelier paths, and a third did so again at those that then seemed to decide the barrier. DFT converged those that seemed clearly lower, and ωB97M-V chose among them. B3LYP-D4 binds each of a metal's ligands about 10 kJ/mol more weakly than ωB97M-V. That, and its liking for H₃O⁺, were then allowed for in choosing those forms, the paths and the side wells. All structures are closed shells, so no path by way of radicals, or of the solid's own electrons and holes, was searched.", "structures_and_vibrations": "B3LYP-D4 in PySCF, in a C-PCM continuum of water with SMD's radii (but at least 2 Å for metals), then converged the lowest candidates, followed each saddle downhill to both its ends by relaxations in short steps, and gave the vibrations, by differences of its forces. Its basis is def2-SVP on H to F, and def2-TZVP on heavier atoms without the main groups' f functions, with diffuse functions on N, chalcogens and halogens. Every structure, vibration and energy here is from DFT or beyond. ", "energies": "Final energies are single points by PySCF, in the def2-TZVPD basis with density fitting, in SMD's continuum of water at 25 °C, with SMD18's radii for Br and I and at least 2 Å for each metal. Elements past Kr have def2's scalar-relativistic core potentials, and there is no other relativity, no spin–orbit coupling and no counterpoise correction. The second continuum is C-PCM, with 1.2 times the van der Waals radii (1.32 Å for H, and at least 2.4 Å for metals) and no surface tensions. The values in a vacuum are on the same structures. There most ions with two or more negative charges don't bind their last electrons, which only the basis holds in. CCSD(T) is a composite estimate of its basis limit in a vacuum, with ωB97M-V's solvation energy added: Hartree–Fock in quadruple zeta, MP2's correlation extrapolated from triple and quadruple zeta (both by PySCF), and Psi4's DLPNO-CCSD(T) less its local MP2 in triple zeta, with its normal cut-offs, but for a tight one on pairs and looser ones on triples. The bases are jun-cc-pV(n+d)Z for H, B to F and Al to Cl, cc-pwCVnZ for the d block, and aug-cc-pwCVnZ less its highest diffuse shell for the heavier p block, with core potentials from Cu on. The d block's outer cores and the heavier p block's d shells are correlated, and other cores are frozen. On 14 small reactions of ours, the local approximation was 0.014 eV (0.6% of their mean size) from canonical CCSD(T) on average, and at most 0.04 eV (3%), and bound every complex a little too weakly.", "charges_and_bond_orders": "Charges, Wiberg's bond orders (both in intrinsic atomic orbitals) and frontier levels are ωB97M-V's in SMD. Atoms are numbered by their lines in that point's own structure, and angles are in degrees.", "free_energies": "A free energy adds to each method's energy the zero-point and thermal terms of a rigid rotor and harmonic oscillator, with Grimme's free-rotor entropy for soft modes, at 1 mol/L. Each state is the lowest arrangement that was found for it, with no symmetry number or entropy of conformers, so values are for one bond. Changes of conformer and of hydrogen bonds, the moves of protons away from an intermediate's centre or within the reactants' and products' complexes, and a metal's uptake of water are all taken to be fast.", "barriers_and_rates": "The barrier is the largest rise in free energy along the path, from the separate reactants, their complex, or any intermediate that is reached before that rise's top. B3LYP-D4, with estimated thermal terms, judges which minima off the path are so reached. But where such a minimum seemed deep enough to raise the barrier, and its way in lay within about 30 kJ/mol of that top, ωB97M-V at 25 °C settles it for all methods. Every method's barrier is along the path that is lowest by ωB97M-V, which needn't be its own lowest. Rates are Eyring's, with no tunnelling or recrossing. The continuum is that of pure water at 25 °C at every temperature, which is a rough stand-in for a hot or concentrated bath, and its own entropy is counted in the energy. Bringing molecules together costs a gas's entropy here, so a barrier from the separate reactants probably grows too fast with temperature, by roughly 15 kJ/mol in 100 K, and these rates give no reliable activation energy."}, "known_errors": "These calculations missed their check against measurements, in every method. On 31 measured rates of molecules in water, ωB97M-V's barriers are 13 kJ/mol (17%) off on average, which is over a hundredfold in rate. It orders 49 of 53 clearly different pairs of molecules' rates rightly, but its differences are about as far off as the measured ones are large. Against 19 etch rates of Si, Ge and their compounds, each taken as one site's barrier, it's 27 kJ/mol (30%) off, and orders only 16 of 21 clear pairs rightly, so it doesn't predict selectivities. Its 22 activation energies are 30 kJ/mol (51%) too low on average. No molecule tested an oxidation, fluoride's attack on Si, or any bond of Si or Ge but Si–O, and nothing tested HfO₂, ZrO₂, a low-k film or any III–V compound but AlN. For metals, ωB97M-V's barriers are 15 kJ/mol (29%) too low on average for eight exchanges on dissolved Al and Ga. Against nine etch rates of metals' oxides they are 44 (54%) too low, and order only 8 of 14 clear pairs rightly. In our own tests, three new searches in place of the one, with an earlier and less thorough way of following them up, moved 102 barriers by 4 kJ/mol (6%) on average, 13 of them by over 10, and by at most 26. Converging and vibrating the structures again in a triple-zeta basis on every atom moved 21 smaller cases' barriers by 1.2 kJ/mol (1.4%) on average, and by at most 4. The forces leave out the grid's response. Adding it, on a finer grid, moved 34 structures' free energies by 0.3 kJ/mol on average (0.4% of a typical barrier), and by at most 3.", "separate_reactants": {"about": "The zero of every level is the cluster alone at 1 mol/L, and the etchant together with its waters at 1 mol/L, each in the continuum. That leaves out the coming together of Cl⁻ and H₃O⁺ from a dilute bath, whose free energy is +22 kJ/mol by ωB97M-V at 1 mol/L, from three waters round each. Its metal has taken up no more water there, so the other levels include any that it then binds.", "cluster": {"centre": "Zr6", "centre's_charge": 1.87, "centre's_neighbours": [{"atoms": "Zr6–O5", "group": "O(Si), which leaves", "length_ang": 1.992, "bond_order": 0.78, "charge": -0.96, "hydrogen_bonds_accepted": 0}, {"atoms": "Zr6–O7", "group": "OH", "length_ang": 1.977, "bond_order": 0.9, "charge": -0.86, "hydrogen_bonds_accepted": 0, "angle_from_the_leaving_atom": 107}, {"atoms": "Zr6–O8", "group": "OH", "length_ang": 1.979, "bond_order": 0.9, "charge": -0.85, "hydrogen_bonds_accepted": 0, "angle_from_the_leaving_atom": 111}, {"atoms": "Zr6–O9", "group": "OH", "length_ang": 1.984, "bond_order": 0.89, "charge": -0.86, "hydrogen_bonds_accepted": 0, "angle_from_the_leaving_atom": 110}], "highest_filled_eV": -11.077, "lowest_empty_eV": 0.472, "imaginary_modes_counted_as_real_per_cm": ["19i"]}, "etchant_with_its_waters": {"molecules": "Cl⁻ + H₃O⁺ + 2 H₂O", "highest_filled_eV": -9.665}}, "mechanism": "binding first: the metal takes a new group, beside its waters or in place of one, and the bond breaks afterwards", "lowest_path_found": [{"point": "the reactants' complex", "molecules": "SiZrH₁₁O₉⁺ + Cl⁻ + H₂O", "free_energy_at_25_C_kJ_per_mol": {"ωB97M-V": -80.3, "PBE0-D3(BJ)": -64.0, "r²SCAN-D4": -71.8, "LC-ωPBE-D3(BJ)": -73.7, "ωB97M-V in C-PCM": -97.3}, "energy_without_thermal_terms_by_ωB97M-V_kJ_per_mol": -151.9, "centre": "Zr6", "centre's_charge": 1.75, "centre's_neighbours": [{"atoms": "Zr6–O5", "group": "O(Si), which leaves", "length_ang": 1.986, "bond_order": 0.83, "charge": -0.93, "hydrogen_bonds_accepted": 0}, {"atoms": "Zr6–O7", "group": "OH", "length_ang": 1.995, "bond_order": 0.88, "charge": -0.85, "hydrogen_bonds_accepted": 0, "angle_from_the_leaving_atom": 101}, {"atoms": "Zr6–O8", "group": "OH", "length_ang": 1.975, "bond_order": 0.94, "charge": -0.82, "hydrogen_bonds_accepted": 0, "angle_from_the_leaving_atom": 103}, {"atoms": "Zr6–O9", "group": "OH₂", "length_ang": 2.28, "bond_order": 0.33, "charge": -0.71, "hydrogen_bonds_accepted": 0, "angle_from_the_leaving_atom": 86}, {"atoms": "Zr6–O12", "group": "OH₂", "length_ang": 2.319, "bond_order": 0.3, "charge": -0.7, "hydrogen_bonds_accepted": 0, "angle_from_the_leaving_atom": 163}, {"atoms": "Zr6–O13", "group": "OH₂", "length_ang": 2.282, "bond_order": 0.33, "charge": -0.72, "hydrogen_bonds_accepted": 0, "angle_from_the_leaving_atom": 95}]}, {"point": "saddle 1", "what": "Between the two ends of its descents, Zr6–Cl10 forms.", "unstable_mode_per_cm": "80i", "that_mode_mostly_changes": ["Zr6–Cl10"], "free_energy_at_25_C_kJ_per_mol": {"ωB97M-V": -40.7, "PBE0-D3(BJ)": -31.2, "r²SCAN-D4": -36.6, "LC-ωPBE-D3(BJ)": -35.6, "ωB97M-V in C-PCM": -50.7}, "energy_without_thermal_terms_by_ωB97M-V_kJ_per_mol": -117.1, "centre": "Zr6", "centre's_charge": 1.79, "centre's_neighbours": [{"atoms": "Zr6–O5", "group": "O(Si), which leaves", "length_ang": 1.992, "bond_order": 0.81, "charge": -0.94, "hydrogen_bonds_accepted": 0}, {"atoms": "Zr6–O7", "group": "OH₂", "length_ang": 2.239, "bond_order": 0.38, "charge": -0.71, "hydrogen_bonds_accepted": 0, "angle_from_the_leaving_atom": 84}, {"atoms": "Zr6–O8", "group": "OH", "length_ang": 1.962, "bond_order": 0.96, "charge": -0.81, "hydrogen_bonds_accepted": 0, "angle_from_the_leaving_atom": 104}, {"atoms": "Zr6–O9", "group": "OH", "length_ang": 1.96, "bond_order": 0.96, "charge": -0.82, "hydrogen_bonds_accepted": 0, "angle_from_the_leaving_atom": 99}, {"atoms": "Zr6–Cl10", "group": "Cl", "length_ang": 3.703, "bond_order": 0.08, "charge": -0.72, "hydrogen_bonds_accepted": 3, "angle_from_the_leaving_atom": 73}, {"atoms": "Zr6–O11", "group": "OH₂", "length_ang": 2.25, "bond_order": 0.36, "charge": -0.72, "hydrogen_bonds_accepted": 0, "angle_from_the_leaving_atom": 150}], "other_imaginary_modes_counted_as_real_per_cm": ["57i"]}, {"point": "intermediate 1", "what": "an intermediate with the bond whole, and a new group other than water on the metal", "molecules": "SiZrH₉O₈Cl + 2 H₂O", "free_energy_at_25_C_kJ_per_mol": {"ωB97M-V": -76.5, "PBE0-D3(BJ)": -59.7, "r²SCAN-D4": -67.0, "LC-ωPBE-D3(BJ)": -69.9, "ωB97M-V in C-PCM": -109.3}, "energy_without_thermal_terms_by_ωB97M-V_kJ_per_mol": -153.1, "centre": "Zr6", "centre's_charge": 1.62, "centre's_neighbours": [{"atoms": "Zr6–O5", "group": "O(Si), which leaves", "length_ang": 2.017, "bond_order": 0.72, "charge": -0.95, "hydrogen_bonds_accepted": 0}, {"atoms": "Zr6–O7", "group": "OH₂", "length_ang": 2.305, "bond_order": 0.32, "charge": -0.72, "hydrogen_bonds_accepted": 0, "angle_from_the_leaving_atom": 84}, {"atoms": "Zr6–O8", "group": "OH", "length_ang": 1.984, "bond_order": 0.91, "charge": -0.83, "hydrogen_bonds_accepted": 0, "angle_from_the_leaving_atom": 100}, {"atoms": "Zr6–O9", "group": "OH", "length_ang": 1.985, "bond_order": 0.91, "charge": -0.83, "hydrogen_bonds_accepted": 0, "angle_from_the_leaving_atom": 100}, {"atoms": "Zr6–Cl10", "group": "Cl", "length_ang": 2.577, "bond_order": 0.58, "charge": -0.61, "hydrogen_bonds_accepted": 0, "angle_from_the_leaving_atom": 158}, {"atoms": "Zr6–O11", "group": "OH₂", "length_ang": 2.314, "bond_order": 0.31, "charge": -0.73, "hydrogen_bonds_accepted": 0, "angle_from_the_leaving_atom": 84}]}, {"point": "saddle 2", "what": "Between the two ends of its descents, H18 moves from O7 to O12 and H23 moves from O12 to O5.", "unstable_mode_per_cm": "615i", "that_mode_mostly_changes": ["O12–H23", "O5–H23"], "free_energy_at_25_C_kJ_per_mol": {"ωB97M-V": -37.1, "PBE0-D3(BJ)": -26.0, "r²SCAN-D4": -37.7, "LC-ωPBE-D3(BJ)": -34.3, "ωB97M-V in C-PCM": -66.5}, "energy_without_thermal_terms_by_ωB97M-V_kJ_per_mol": -103.3, "centre": "Zr6", "centre's_charge": 1.65, "centre's_neighbours": [{"atoms": "Zr6–O5", "group": "OH(Si), which leaves", "length_ang": 2.251, "bond_order": 0.36, "charge": -0.93, "hydrogen_bonds_accepted": 0}, {"atoms": "Zr6–O7", "group": "OH", "length_ang": 2.033, "bond_order": 0.76, "charge": -0.85, "hydrogen_bonds_accepted": 1, "angle_from_the_leaving_atom": 84}, {"atoms": "Zr6–O8", "group": "OH", "length_ang": 2.026, "bond_order": 0.78, "charge": -0.83, "hydrogen_bonds_accepted": 1, "angle_from_the_leaving_atom": 95}, {"atoms": "Zr6–O9", "group": "OH", "length_ang": 1.965, "bond_order": 0.97, "charge": -0.8, "hydrogen_bonds_accepted": 0, "angle_from_the_leaving_atom": 162}, {"atoms": "Zr6–Cl10", "group": "Cl", "length_ang": 2.636, "bond_order": 0.5, "charge": -0.6, "hydrogen_bonds_accepted": 1, "angle_from_the_leaving_atom": 83}, {"atoms": "Zr6–O11", "group": "OH₂", "length_ang": 2.314, "bond_order": 0.31, "charge": -0.71, "hydrogen_bonds_accepted": 0, "angle_from_the_leaving_atom": 77}], "other_changing_bonds": [{"atoms": "O5–H23", "length_ang": 1.183, "bond_order": 0.43}, {"atoms": "O12–H23", "length_ang": 1.241, "bond_order": 0.39}]}, {"point": "intermediate 2", "what": "an intermediate with the bond whole, and a new group other than water on the metal", "molecules": "SiZrH₉O₈Cl + 2 H₂O", "free_energy_at_25_C_kJ_per_mol": {"ωB97M-V": -37.2, "PBE0-D3(BJ)": -22.7, "r²SCAN-D4": -31.6, "LC-ωPBE-D3(BJ)": -31.3, "ωB97M-V in C-PCM": -66.2}, "energy_without_thermal_terms_by_ωB97M-V_kJ_per_mol": -119.5, "centre": "Zr6", "centre's_charge": 1.64, "centre's_neighbours": [{"atoms": "Zr6–O5", "group": "OH(Si), which leaves", "length_ang": 2.351, "bond_order": 0.27, "charge": -0.86, "hydrogen_bonds_accepted": 0}, {"atoms": "Zr6–O7", "group": "OH", "length_ang": 2.029, "bond_order": 0.76, "charge": -0.82, "hydrogen_bonds_accepted": 1, "angle_from_the_leaving_atom": 83}, {"atoms": "Zr6–O8", "group": "OH", "length_ang": 1.929, "bond_order": 1.07, "charge": -0.76, "hydrogen_bonds_accepted": 0, "angle_from_the_leaving_atom": 176}, {"atoms": "Zr6–O9", "group": "OH", "length_ang": 2.045, "bond_order": 0.72, "charge": -0.83, "hydrogen_bonds_accepted": 1, "angle_from_the_leaving_atom": 81}, {"atoms": "Zr6–Cl10", "group": "Cl", "length_ang": 2.565, "bond_order": 0.6, "charge": -0.6, "hydrogen_bonds_accepted": 0, "angle_from_the_leaving_atom": 85}, {"atoms": "Zr6–O12", "group": "OH₂", "length_ang": 2.324, "bond_order": 0.31, "charge": -0.72, "hydrogen_bonds_accepted": 0, "angle_from_the_leaving_atom": 82}]}, {"point": "saddle 3", "what": "Between the two ends of its descents, Zr6–O5 breaks.", "unstable_mode_per_cm": "29i", "that_mode_mostly_changes": ["O5–Zr6"], "free_energy_at_25_C_kJ_per_mol": {"ωB97M-V": -9.9, "PBE0-D3(BJ)": -3.8, "r²SCAN-D4": -9.3, "LC-ωPBE-D3(BJ)": -6.1, "ωB97M-V in C-PCM": -25.4}, "energy_without_thermal_terms_by_ωB97M-V_kJ_per_mol": -89.0, "centre": "Zr6", "centre's_charge": 1.71, "centre's_neighbours": [{"atoms": "Zr6–O5", "group": "OH(Si), which leaves", "length_ang": 3.391, "bond_order": 0.04, "charge": -0.93, "hydrogen_bonds_accepted": 0}, {"atoms": "Zr6–O7", "group": "OH", "length_ang": 2.029, "bond_order": 0.77, "charge": -0.82, "hydrogen_bonds_accepted": 1, "angle_from_the_leaving_atom": 71}, {"atoms": "Zr6–O8", "group": "OH", "length_ang": 2.045, "bond_order": 0.73, "charge": -0.84, "hydrogen_bonds_accepted": 1, "angle_from_the_leaving_atom": 69}, {"atoms": "Zr6–O9", "group": "OH", "length_ang": 1.948, "bond_order": 1.01, "charge": -0.79, "hydrogen_bonds_accepted": 0, "angle_from_the_leaving_atom": 174}, {"atoms": "Zr6–Cl10", "group": "Cl", "length_ang": 2.488, "bond_order": 0.73, "charge": -0.53, "hydrogen_bonds_accepted": 0, "angle_from_the_leaving_atom": 86}, {"atoms": "Zr6–O11", "group": "OH₂", "length_ang": 2.239, "bond_order": 0.37, "charge": -0.7, "hydrogen_bonds_accepted": 0, "angle_from_the_leaving_atom": 75}]}, {"point": "the products' complex", "molecules": "ZrH₇O₅Cl + SiH₄O₄ + H₂O", "free_energy_at_25_C_kJ_per_mol": {"ωB97M-V": -51.3, "PBE0-D3(BJ)": -35.4, "r²SCAN-D4": -44.1, "LC-ωPBE-D3(BJ)": -45.4, "ωB97M-V in C-PCM": -79.2}, "energy_without_thermal_terms_by_ωB97M-V_kJ_per_mol": -124.9, "centre": "Zr6", "centre's_charge": 1.64, "centre's_neighbours": [{"atoms": "Zr6–O5", "group": "OH(Si), which leaves", "length_ang": 4.225, "bond_order": 0, "charge": -0.89, "hydrogen_bonds_accepted": 1}, {"atoms": "Zr6–O7", "group": "OH", "length_ang": 1.969, "bond_order": 0.95, "charge": -0.81, "hydrogen_bonds_accepted": 0}, {"atoms": "Zr6–O8", "group": "OH", "length_ang": 2.032, "bond_order": 0.77, "charge": -0.82, "hydrogen_bonds_accepted": 1}, {"atoms": "Zr6–O9", "group": "OH₂", "length_ang": 2.32, "bond_order": 0.31, "charge": -0.72, "hydrogen_bonds_accepted": 0}, {"atoms": "Zr6–Cl10", "group": "Cl", "length_ang": 2.553, "bond_order": 0.62, "charge": -0.59, "hydrogen_bonds_accepted": 0}, {"atoms": "Zr6–O12", "group": "OH₂", "length_ang": 2.313, "bond_order": 0.31, "charge": -0.72, "hydrogen_bonds_accepted": 0}, {"atoms": "Zr6–O13", "group": "OH", "length_ang": 2.027, "bond_order": 0.76, "charge": -0.83, "hydrogen_bonds_accepted": 1}]}], "barrier": {"at_25_C_kJ_per_mol": {"ωB97M-V": 70.4, "PBE0-D3(BJ)": 60.2, "r²SCAN-D4": 62.5, "LC-ωPBE-D3(BJ)": 67.6, "ωB97M-V in C-PCM": 83.9}, "range_over_the_methods_kJ_per_mol": 23.7, "that_range_as_percent_of_ωB97M-V's_barrier": 34, "by_ωB97M-V_it_runs": "from the reactants' complex to saddle 3", "its_parts_by_ωB97M-V_kJ_per_mol": {"energy_in_a_vacuum": -14.8, "the_continuum": 77.8, "zero_point_energy": 2.0, "thermal_enthalpy": -5.6, "minus_T_times_entropy": 11.1}, "the_same_rise_by_the_structures'_B3LYP-D4_kJ_per_mol": 65.5}, "rates": [{"celsius": 25, "barrier_by_ωB97M-V_kJ_per_mol": 70.4, "log10_of_the_rate_per_second_with_1_mol_per_L_of_etchant_with_its_parts_together": {"ωB97M-V": 0.5, "PBE0-D3(BJ)": 2.2, "r²SCAN-D4": 1.8, "LC-ωPBE-D3(BJ)": 0.9, "ωB97M-V in C-PCM": -1.9}}, {"celsius": 80, "barrier_by_ωB97M-V_kJ_per_mol": 72.3, "log10_of_the_rate_per_second_with_1_mol_per_L_of_etchant_with_its_parts_together": {"ωB97M-V": 2.2, "PBE0-D3(BJ)": 3.7, "r²SCAN-D4": 3.3, "LC-ωPBE-D3(BJ)": 2.6, "ωB97M-V in C-PCM": 0.2}}], "net_reaction": {"about": "That bond's reaction with the neutral reagent, between separate molecules in the continuum with no explicit water, each at 1 mol/L but for water, which is pure. Against eight measured equilibria, ωB97M-V's net reactions are 28 kJ/mol (109%) too favourable for the four in which HF replaces a borate's OH, and 6 (47%) off on average for the rest.", "smiles": "Cl + O[Si](O)(O)[O][Zr]([OH])([OH])[OH] >> O[Si](O)(O)O + [OH][Zr]([OH])([OH])[Cl]", "free_energy_at_25_C_kJ_per_mol": {"ωB97M-V": -28.1, "PBE0-D3(BJ)": -32.3, "r²SCAN-D4": -32.3, "LC-ωPBE-D3(BJ)": -24.3, "CCSD(T)": -29.2, "ωB97M-V in C-PCM": -26.6}, "energy_without_thermal_terms_by_ωB97M-V_kJ_per_mol": -29.2}, "other_saddles_or_held_points": {"about": "These are the structures' own B3LYP-D4 energies, with no thermal terms, above the reactants' complex. None is on the paths above.", "list": [{"between": ["the reactants' complex", "the products' complex"], "is_a_saddle": true, "energy_kJ_per_mol": 80.6, "changing_bonds_ang": ["O–Zr 2.49", "Zr–Cl 3.22"]}, {"between": ["the products' complex", "intermediate 1"], "is_a_saddle": true, "energy_kJ_per_mol": 84.9, "changing_bonds_ang": ["O–Zr 2.99", "O–H 1.45", "O–H 1.05"]}]}, "starts_in_the_search": 10747, "doubts": ["Some of these results are doubtful; see the notes after them."], "series": ["M(OH)₃–OSi(OH)₃, in which what changes is the element M", "Zr(OH)₃–OSi(OH)₃ with each etchant"], "structures_ang": {"the separate cluster": ["O 0.551 -0.863 -2.465", "Si 1.093 -1.087 -0.927", "O 0.850 -2.677 -0.603", "O 2.706 -0.822 -0.790", "O 0.374 -0.093 0.111", "Zr -0.959 0.975 1.136", "O -1.797 2.242 -0.129", "O -0.093 1.883 2.666", "O -2.342 -0.222 1.905", "H 0.480 0.044 -2.799", "H -1.749 3.208 -0.177", "H 3.302 -1.321 -1.368", "H -0.033 -3.050 -0.747", "H 0.793 2.274 2.696", "H -3.176 -0.490 1.492"], "the reactants' complex": ["O 1.788 -2.870 0.185", "Si 1.815 -1.480 1.057", "O 2.920 -0.409 0.485", "O 2.331 -1.989 2.529", "O 0.353 -0.794 1.105", "Zr -1.240 0.361 0.835", "O -0.905 1.796 2.180", "O -2.656 -0.630 1.791", "O -1.517 -0.775 -1.123", "Cl 0.738 -2.135 -2.670", "O 1.867 0.631 -1.851", "O -3.008 1.501 -0.142", "O -0.206 1.761 -0.642", "H 1.466 -2.769 -0.740", "H 2.668 0.060 -0.344", "H 2.420 -1.333 3.235", "H -0.263 2.519 2.135", "H -3.619 -0.688 1.830", "H -2.125 -0.422 -1.792", "H 1.561 -0.211 -2.271", "H -3.796 1.663 0.403", "H 2.361 1.112 -2.532", "H -0.775 -1.220 -1.617", "H -2.831 2.325 -0.624", "H 0.081 2.614 -0.281", "H 0.575 1.383 -1.141"], "saddle 1": ["O -1.693 -0.490 -3.897", "Si -1.532 -0.535 -2.265", "O -1.894 -2.063 -1.782", "O -2.639 0.565 -1.753", "O -0.054 -0.132 -1.750", "Zr 1.346 0.697 -0.601", "O 1.297 -1.258 0.488", "O 2.998 0.534 -1.645", "O 0.811 2.577 -0.754", "Cl -1.839 0.929 1.276", "O 2.144 1.186 1.446", "O -1.172 -2.076 0.889", "O 0.487 0.445 3.324", "H -1.224 -1.154 -4.422", "H -1.687 -2.255 -0.839", "H -2.529 0.817 -0.810", "H 1.833 -1.381 1.288", "H 3.482 1.248 -2.086", "H 0.333 3.251 -0.255", "H -1.393 -2.710 1.589", "H 1.571 0.921 2.236", "H 2.402 2.112 1.584", "H 0.399 -1.671 0.672", "H -1.539 -1.203 1.174", "H 0.429 1.041 4.087", "H -0.336 0.605 2.806"], "intermediate 1": ["O -1.016 0.134 -3.498", "Si -0.765 -0.394 -1.964", "O -2.173 -0.990 -1.310", "O 0.328 -1.594 -2.175", "O -0.285 0.739 -0.941", "Zr 0.698 1.932 0.354", "O -0.504 0.776 1.945", "O -0.586 3.441 0.450", "O 2.010 2.763 -0.883", "Cl 1.961 2.610 2.495", "O 2.117 0.117 0.567", "O 0.988 -2.301 0.416", "O -1.515 -1.609 1.289", "H -1.649 0.854 -3.637", "H -2.639 -1.687 -1.798", "H 0.664 -1.989 -1.338", "H -0.147 0.725 2.845", "H -1.372 3.642 0.976", "H 2.844 2.460 -1.266", "H -0.902 -0.116 1.741", "H 1.742 -0.808 0.557", "H 2.770 0.144 1.283", "H 0.115 -2.249 0.873", "H 1.432 -3.096 0.746", "H -2.170 -2.036 1.861", "H -1.947 -1.470 0.413"], "saddle 2": ["O -2.147 -1.450 -1.601", "Si -2.150 -0.816 -0.082", "O -3.111 0.498 0.054", "O -2.709 -1.965 0.931", "O -0.583 -0.457 0.195", "Zr 1.020 0.766 -0.807", "O 2.255 -0.701 -0.132", "O 1.301 1.996 0.778", "O 2.189 1.561 -2.171", "Cl -1.016 2.291 -1.498", "O 0.241 -0.556 -2.538", "O 0.755 -1.491 1.915", "O 1.040 0.804 3.201", "H -2.978 -1.572 -2.085", "H -2.733 1.299 -0.364", "H -2.924 -1.731 1.847", "H 0.886 -0.714 2.540", "H 1.554 -1.448 1.326", "H 2.350 1.577 -3.123", "H 0.993 2.913 0.819", "H -0.651 -0.965 -2.424", "H 0.274 -0.197 -3.439", "H -0.029 -1.013 1.079", "H 3.142 -0.862 -0.484", "H 1.177 1.307 2.353", "H 1.856 0.927 3.709"], "intermediate 2": ["O 0.255 -2.601 1.538", "Si -0.199 -2.313 0.009", "O 0.402 -3.453 -0.997", "O -1.800 -2.337 -0.265", "O 0.373 -0.783 -0.353", "Zr 1.163 1.028 0.923", "O 1.312 -0.369 2.387", "O 1.798 2.597 1.848", "O -0.846 1.390 1.048", "Cl 3.445 0.436 -0.087", "O -2.699 0.195 -0.420", "O 0.972 2.135 -1.112", "O -0.809 0.513 -2.342", "H 0.676 -1.818 2.005", "H 1.312 -3.754 -0.855", "H -2.262 -1.457 -0.274", "H 2.068 -0.444 2.988", "H 2.165 3.382 2.268", "H -1.141 2.230 1.429", "H 0.013 -0.404 -1.207", "H -3.597 0.501 -0.227", "H -2.081 0.692 0.195", "H -0.931 0.211 -3.254", "H 0.313 1.709 -1.715", "H -1.689 0.475 -1.896", "H 1.785 2.240 -1.632"], "saddle 3": ["O 0.310 -2.794 -0.192", "Si -0.853 -2.153 0.745", "O -1.955 -3.362 0.917", "O -0.360 -1.762 2.258", "O -1.446 -0.837 -0.029", "Zr 0.772 0.869 -1.944", "O -0.324 2.183 -0.854", "O 1.105 -1.146 -2.069", "O 2.163 1.864 -2.878", "Cl -0.920 0.692 -3.760", "O 1.834 0.516 -0.004", "O -1.726 1.534 1.257", "O 0.618 0.795 2.326", "H 0.659 -2.192 -0.916", "H -2.647 -3.250 1.585", "H 0.074 -0.887 2.387", "H -0.186 3.130 -1.016", "H 0.981 -1.587 -2.923", "H 2.863 1.545 -3.467", "H -1.287 1.929 0.449", "H 2.350 -0.302 0.080", "H 1.406 0.683 0.888", "H -1.696 -0.038 0.495", "H -2.509 2.069 1.455", "H -0.254 1.227 2.146", "H 1.028 1.271 3.064"], "the products' complex": ["O -0.420 -4.037 1.915", "Si -0.336 -2.472 1.456", "O 1.148 -2.300 0.813", "O -0.641 -1.487 2.710", "O -1.496 -2.096 0.324", "Zr 0.383 1.688 0.317", "O 1.935 2.848 0.668", "O 0.100 1.000 2.208", "O 0.300 2.273 -1.927", "Cl -1.283 3.620 0.419", "O 0.838 -0.002 -3.258", "O -1.579 0.573 -0.191", "O 1.280 0.033 -0.434", "H -1.214 -4.354 2.371", "H 1.285 -1.429 0.334", "H -0.395 -0.522 2.581", "H 2.168 3.738 0.961", "H 0.588 1.377 2.954", "H 0.433 1.523 -2.563", "H 0.103 -0.519 -3.624", "H -1.612 -0.407 -0.043", "H 1.527 -0.017 -3.941", "H -0.434 2.811 -2.261", "H -2.428 0.933 0.109", "H -1.491 -2.592 -0.511", "H 1.239 -0.183 -1.386"]}, "notes_on_the_results": {"doubts": ["For saddle 3: the surface is so flat that the vibrations don't confirm it as a saddle."]}, "run_times": ["search by a learned potential (OrbMol-v2) plus a model of solvation (26 atoms): 623 s on 32 vCPUs (Intel Xeon).", "convergence of saddles, with the descents to their ends, by B3LYP-D4 in C-PCM water, in PySCF, 7 runs (26 atoms): 563 to 1,288 s each on 16 vCPUs (AMD EPYC, Intel Xeon).", "relaxation of the lowest candidates by B3LYP-D4 in C-PCM water, in PySCF, 5 runs (26 atoms): 449 to 838 s each on 16 vCPUs (AMD EPYC, Intel Xeon).", "search by a learned potential (OrbMol-v2) plus a model of solvation, 6 runs (11 to 26 atoms): 124 to 1,377 s each on 16 vCPUs (AMD EPYC, Intel Xeon).", "vibrations by B3LYP-D4 in C-PCM water, in PySCF, 8 runs (26 atoms): 511 to 723 s each on 32 vCPUs (AMD EPYC, Intel Xeon).", "def2-TZVPD single points in PySCF, in four functionals in SMD water, and in ωB97M-V also in C-PCM and a vacuum, 11 runs (26 atoms): 578 to 981 s each on 8 vCPUs (AMD EPYC, Intel Xeon).", "relaxation of the lowest candidates by B3LYP-D4 in C-PCM water, in PySCF (15 atoms): 377 s on 8 vCPUs (Intel Xeon).", "vibrations by B3LYP-D4 in C-PCM water, in PySCF (15 atoms): 196 s on 16 vCPUs (AMD EPYC).", "relaxation of the lowest candidates by B3LYP-D4 in C-PCM water, in PySCF, 4 runs (2 to 11 atoms): 16 to 324 s each on 4 vCPUs (AMD EPYC).", "vibrations by B3LYP-D4 in C-PCM water, in PySCF, 4 runs (2 to 11 atoms): 7 to 170 s each on 4 vCPUs (AMD EPYC).", "search by a learned potential (OrbMol-v2) plus a model of solvation, 3 runs (2 to 9 atoms): 9 to 213 s each on 4 vCPUs (AMD EPYC).", "def2-TZVPD single points in PySCF, in four functionals in SMD water, and in ωB97M-V also in C-PCM and a vacuum, 5 runs (2 to 15 atoms): 9 to 393 s each on 4 vCPUs (AMD EPYC, Intel Xeon)."]}